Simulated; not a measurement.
{"formula": "Ag2SiTe3", "space_group": "Cmc2_1", "property": "phonon spectrum", "method": {"name": "harmonic phonons by finite displacements in r²SCAN+rVV10", "program": "The DFT code for the forces and phonopy 4.13 for the dynamical matrices, with our own scripts for the force constants, their interpolation and the sums", "known_error": "In our tests of r²SCAN on insulators without moments, the highest optical frequency at Γ, without any longitudinal shift, was typically 1.3% from the measured one (91 crystals) and the entropy at 298 K 1.2% (62), with nine in ten within about 6 and 4%, but one soft polar mode was 30% too low. Those tests had phonopy's usual interpolation, and not this one, which hasn't been tested against measurement. It's least sure for the softest sound waves, which it can make too stiff or too soft, and so for the displacements, above all in layers, chains or molecules."}, "notes": ["The force constants are from frozen waves at 6 distinct wavevectors, on a superlattice that is at least 14 Å across.", "The LO–TO splitting is from Born charges and ε∞ found by perturbation theory with r²SCAN.", "The optical frequencies at Γ are without the shift of the longitudinal modes.", "The sums over the modes are given whether or not the crystal survives to each temperature, and leave out anharmonicity and thermal expansion.", "An instability between the calculated wavevectors could be missed, as could a weak one to a uniform strain.", "The Debye temperature is that of a Debye spectrum with the same mean frequency, and can lie far from the usual one, which rests on the sound waves.", "Wavevectors q are in the reciprocal axes of the conventional cell.", "The values leave out spin–orbit coupling.", "The remaining notes are on the crystal's structure and ground state.", "r²SCAN+rVV10 puts Cu's and Ag's filled d levels too high, so such a compound's gap is typically 0.6 to 1.1 eV too narrow, and can close."], "structure": {"cell": {"a": 13.09, "b": 7.636, "c": 7.179}, "sites": [["Ag", "8b", 0.159, 0.1581, 0], ["Si", "4a", 0, 0.3399, 0.472], ["Te", "4a", 0, 0.3473, 0.8393], ["Te", "8b", 0.1593, 0.186, 0.3817]], "relaxed_in": "r²SCAN+rVV10", "starting_structure": "a calculated one from the Alexandria database"}, "values": {"has_imaginary_modes": false, "highest_frequency_cm-1": 386, "optical_frequencies_at_gamma_cm-1": [22, 26, 31, 33, 46, 47, 51, 60, 60, 80, 93, 99, 101, 111, 111, 112, 124, 133, 133, 135, 137, 142, 142, 144, 144, 146, 154, 273, 292, 333, 336, 366, 371], "highest_longitudinal_frequency_at_gamma_cm-1": 378, "frequencies_at_zone_boundary_cm-1": {"q = (1/2, 1/2, 0)": [15, 22, 27, 28, 29, 34, 41, 42, 47, 50, 66, 76, 77, 80, 99, 103, 106, 116, 120, 123, 128, 131, 135, 138, 139, 141, 144, 145, 147, 152, 274, 283, 337, 347, 368, 386], "q = (0, 0, 1/2)": [20, 20, 24, 24, 24, 24, 41, 41, 55, 55, 58, 58, 86, 86, 101, 101, 113, 113, 114, 114, 134, 134, 137, 137, 141, 141, 143, 143, 152, 152, 289, 289, 346, 346, 372, 372], "q = (1/2, 1/2, 1/2)": [21, 21, 25, 25, 33, 33, 46, 46, 50, 50, 62, 62, 95, 95, 98, 98, 107, 107, 121, 121, 129, 129, 136, 136, 140, 140, 141, 141, 152, 152, 282, 282, 348, 348, 378, 378], "q = (1, 0, 0)": [23, 26, 29, 31, 33, 33, 34, 39, 39, 61, 67, 74, 77, 79, 97, 99, 112, 116, 121, 124, 127, 130, 134, 137, 139, 141, 143, 144, 149, 153, 273, 282, 339, 348, 371, 381], "q = (1, 0, 1/2)": [24, 24, 28, 28, 35, 35, 42, 42, 48, 48, 64, 64, 94, 94, 95, 95, 112, 112, 118, 118, 133, 133, 136, 136, 139, 139, 141, 141, 152, 152, 282, 282, 349, 349, 379, 379]}, "dispersion_cm-1": {"(ζ, 0, 0)": {"ζ = 0": [0, 0, 0, 22, 26, 31, 33, 46, 47, 51, 60, 60, 80, 94, 99, 101, 111, 112, 112, 124, 133, 133, 135, 138, 142, 142, 144, 144, 146, 154, 273, 292, 333, 336, 371, 378], "ζ = 1/2*": [18, 19, 28, 30, 33, 33, 36, 39, 42, 52, 61, 62, 79, 91, 98, 102, 110, 114, 115, 124, 131, 134, 135, 136, 141, 141, 143, 144, 149, 154, 273, 287, 336, 342, 372, 380], "ζ = 1": [23, 26, 29, 31, 33, 33, 34, 39, 39, 61, 67, 74, 77, 79, 97, 99, 112, 116, 121, 124, 127, 130, 134, 137, 139, 141, 143, 144, 149, 153, 273, 282, 339, 348, 371, 381]}, "(0, ζ, 0)": {"ζ = 0": [0, 0, 0, 22, 26, 31, 33, 46, 47, 51, 60, 61, 80, 93, 99, 102, 111, 111, 112, 124, 133, 134, 135, 137, 142, 143, 144, 144, 146, 154, 273, 295, 333, 346, 366, 371], "ζ = 1/2*": [18, 22, 26, 27, 30, 33, 38, 43, 45, 52, 63, 71, 80, 87, 96, 103, 106, 115, 121, 122, 128, 133, 134, 136, 140, 141, 144, 146, 146, 152, 273, 284, 338, 348, 367, 386], "ζ = 1": [23, 26, 29, 31, 33, 33, 34, 39, 39, 61, 67, 74, 77, 79, 97, 99, 112, 116, 121, 124, 127, 130, 134, 137, 139, 141, 143, 144, 149, 153, 273, 282, 339, 348, 371, 381]}, "(0, 0, ζ)": {"ζ = 0": [0, 0, 0, 22, 26, 31, 33, 46, 47, 51, 60, 60, 80, 93, 99, 101, 111, 111, 112, 124, 133, 133, 137, 137, 142, 142, 144, 144, 148, 154, 287, 292, 333, 336, 366, 371], "ζ = 1/4*": [15, 15, 22, 26, 28, 28, 38, 45, 50, 51, 58, 59, 75, 96, 100, 100, 112, 112, 113, 118, 134, 134, 135, 139, 141, 142, 143, 143, 149, 154, 287, 291, 340, 342, 368, 372], "ζ = 1/2": [20, 20, 24, 24, 24, 24, 41, 41, 55, 55, 58, 58, 86, 86, 101, 101, 113, 113, 114, 114, 134, 134, 137, 137, 141, 141, 143, 143, 152, 152, 289, 289, 346, 346, 372, 372]}}, "density_of_states": {"bin_width_cm-1": 20, "percent_of_modes": [1, 17, 11, 6, 7, 12, 16, 14, 0, 0, 0, 0, 0, 2, 4, 0, 1, 4, 4, 1]}, "mean_frequency_cm-1": 131, "mean_frequency_by_element_cm-1": {"Ag": 79, "Si": 304, "Te": 108}, "debye_temperature_of_the_mean_frequency_K": 251, "widest_gap_cm-1": 119, "branch_groups": [{"branches": 30, "range_cm-1": [0, 154], "kinetic_energy_percent": {"Te": 58, "Ag": 40}}, {"branches": 2, "range_cm-1": [273, 295], "kinetic_energy_percent": {"Si": 87, "Te": 13}}, {"branches": 2, "range_cm-1": [333, 350], "kinetic_energy_percent": {"Si": 90, "Te": 10}}, {"branches": 2, "range_cm-1": [365, 386], "kinetic_energy_percent": {"Si": 88, "Te": 12}}], "zero_point_energy_meV_per_atom": 24.3, "vibrational_free_energy_meV_per_atom": {"50 K": 22, "100 K": 14, "200 K": -16, "298 K": -57, "600 K": -226, "1000 K": -510}, "vibrational_entropy_J_per_K_mol_atoms": {"50 K": 10.3, "100 K": 21.1, "200 K": 35.4, "298 K": 44.7, "600 K": 61.7, "1000 K": 74.3}, "isochoric_heat_capacity_J_per_K_mol_atoms": {"50 K": 12.3, "100 K": 18.5, "200 K": 22.5, "298 K": 23.7, "600 K": 24.6, "1000 K": 24.8}, "isochoric_specific_heat_at_298_K_J_per_g_K": 0.227, "mean_on_site_force_constant_N_per_m": {"Ag": 52, "Si": 167, "Te": 118}, "rms_displacement_along_one_axis_at_298_K_Å": {"Ag": 0.194, "Si": 0.116, "Te": 0.142}, "rms_displacement_along_one_axis_at_0_K_Å": {"Ag": 0.055, "Si": 0.053, "Te": 0.044}, "rms_displacement_by_axis_at_298_K_Å": {"Ag": {"a": 0.196, "b": 0.199, "c": 0.186}, "Si": {"a": 0.118, "b": 0.117, "c": 0.113}, "Te": {"a": 0.145, "b": 0.142, "c": 0.139}}}, "ground_state": {"method": "r²SCAN+rVV10", "program": "dft", "energy_above_hull_meV_per_atom": 22, "magnetic_order": "none"}, "notes_on_the_results": {"notes": ["For the interpolation, each force constant, apart from the dipoles' part, which is summed by Ewald's method, is shared among its pair's periodic images, with weights that fall as the seventh power of their distance, and the shares are then adjusted to meet Born and Huang's conditions of rotational invariance and zero stress. That leaves the modes at the superlattice's own wavevectors as they were calculated.", "The zone's boundary is listed only where a wave doubles the cell. The softest mode there has 52% of its kinetic energy on Ag and 47% on Te. Ag moves furthest.", "The dispersion's lines are in the reciprocal axes of the conventional cell, and run from Γ up to the wave that doubles the primitive cell. A point with * is interpolated, which is least sure for the lowest branches, and can make a real mode imaginary, or an imaginary one real. At ζ = 0 the longitudinal modes have their shift for that direction.", "The remaining notes are on the crystal's structure and ground state.", "Another structure of this formula, one built by analogy with a form of Ag₂SiS₃, in space group P2_1/c, lies 7 meV per atom below the crystal."]}, "run_times": {"this_property": ["r²SCAN+rVV10 single point, 90 runs: from 18 s (12 atoms, 192 k-points) to 96 s (24 atoms, 96 k-points) on 16 vCPUs, summing to 89 min.", "r²SCAN DFPT permittivity and Born charges with their ground state (12 atoms, 72 k-points, further k-points of its own for the field's response): 2.0 min on 16 vCPUs (AMD EPYC).", "phonopy, phonon spectrum and thermal properties from given force constants (12 atoms): 2 s on 4 vCPUs (AMD EPYC).", "phonopy, phonon spectrum and thermal properties from given force constants (12 atoms): 12 s on 1 vCPU (Intel Xeon).", "phonopy, phonon density of states from given force constants (12 atoms): 2 s on 1 vCPU (Intel Xeon).", "phonopy, phonon dispersion from given force constants (12 atoms): 1 s on 1 vCPU (Intel Xeon).", "Together these used 24 vCPU-hours."]}}